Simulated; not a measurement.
{"formula": "Ti5Ga2Te2", "space_group": "Cmce", "property": "electric field gradients and quadrupole couplings", "method": {"name": "r²SCAN", "program": "dft", "known_error": "In our tests on 74 crystals, none a known magnet or with a U, 83 quadrupole couplings lay typically 10% from the measured ones, but small ones can be far off, and in four salts with nearly degenerate d orbitals Fe's Mössbauer splittings were mostly 1.6 to 3 times too large."}, "notes": ["The gradients are for atoms at rest. Vzz is the tensor's principal value of largest size. A coupling is the size of eQVzz/h, for the isotope's tabulated quadrupole moment Q (Stone, IAEA, INDC(NDS)-0833, 2021). A site's number counts its element's sites in the structure's order.", "Spin–orbit coupling is left out, which can move the gradients at and beside Te. In our tests it moved some heavy elements' by next to nothing, and Bi's in Bi₂Se₃ by over half.", "The gradients are those of the magnetic state, whose order, uneven filling of the orbitals or slight distortion can give a site a gradient or an asymmetry that the structure's symmetry forbids. Where it makes a site's atoms differ, the largest is given. An NQR line leaves out the hyperfine field of that order, which would split it."], "caution": "Some of these results are doubtful; see the notes after them.", "structure": {"cell": {"a": 13.723, "b": 6.942, "c": 6.915}, "sites": [["Ti", "4a", 0, 0, 0], ["Ti", "16g", 0.1248, 0.1651, 0.3333], ["Ga", "8f", 0, 0.1312, 0.63], ["Te", "8d", 0.2057, 0, 0]], "relaxed_in": "r²SCAN", "starting_structure": "a guess, made by putting other elements into another crystal's structure, and relaxing or resizing it with learned potentials"}, "values": {"sites": {"Ti1": {"Vzz_1e21_V_per_m2": 5.3, "asymmetry": 0.16, "isotope": "49Ti", "quadrupole_coupling_size_MHz": 31.7, "highest_NQR_line_MHz": 6.77}, "Ti2": {"Vzz_1e21_V_per_m2": 0.87, "asymmetry": 0.88, "isotope": "49Ti", "quadrupole_coupling_size_MHz": 5.17, "highest_NQR_line_MHz": 1.02}, "Ga": {"Vzz_1e21_V_per_m2": 2.84, "asymmetry": 0.22, "Vzz_axis": "towards a neighbouring Ga", "isotope": "69Ga", "quadrupole_coupling_size_MHz": 11.7, "highest_NQR_line_MHz": 5.92}, "Te": {"Vzz_1e21_V_per_m2": -3.31, "asymmetry": 0.55}}}, "ground_state": {"method": "r²SCAN", "program": "dft", "energy_above_hull_meV_per_atom": 26, "magnetic_order": "antiferromagnetic"}, "notes_on_the_results": {"notes": ["By Löwdin's projections, Ga's p orbital along the axis of Vzz holds 0.84 electrons, and the two across it 0.98 each on average. These counts move charge from anions to cations, so they compare only between sites with like neighbours, and to about 0.03 electron. In our tests an imbalance of under 0.2 electron followed the gradient poorly.", "At Ti1, Ti2 and Te, a coarser mesh of k-points may change the gradient by up to a quarter, or by 0.04 × 10²¹ V/m² where it is small.", "Where the asymmetry is near 1, Vzz's sign and axis say little.", "The remaining notes are on the crystal's structure and ground state.", "Only some starts reach its moments, and DFT often gives such a metal moments that the real one lacks, so this one's may not be real."]}, "run_times": {"this_property": ["r²SCAN single point with electric field gradients, 2 runs (18 atoms, spin-polarised): 1.9 min (300 k-points) and 3.4 min (640 k-points) on 16 vCPUs (AMD EPYC).", "r²SCAN single point (18 atoms, 300 k-points, spin-polarised): 1.7 min on 16 vCPUs (AMD EPYC).", "Together these used 1.9 vCPU-hours."]}}